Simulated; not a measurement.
{"formula": "C8H12CuN6O8", "space_group": "P2_1/c", "property": "orbital make-up of the electronic states", "method": {"name": "r²SCAN+rVV10, with Löwdin's projections of the states", "program": "our DFT code", "known_error": "In our tests on 61 crystals, our DFT code and VASP agreed within 0.05 eV on a centre and 1 point on a share nine times in ten, but another choice of orbitals often changes a share by 10 to 60% of itself, and typically moves a centre by 0.1 eV, or by 0.3 for an early metal's d and 0.7 for a metal's p."}, "notes": ["Our DFT code projects the states on free atoms' orbitals, made orthogonal by Löwdin's method, and our own script averages over energy, so counts and shares are approximate.", "A shell's centre is the mean energy of the middle 80% of its filled states, over all its element's atoms, and its marks are the means around their 10% and 90% points. Its count includes its share of the bonds, so a formally empty shell has one too.", "What a shell has below the lowest energy that is counted, as in the 2s bands of N, O and F, is left out, so its count can be short.", "Energies are from the valence-band top, and states are counted down to −12 eV. A shell may have gaps between its marks, so its centre is a mean and needn't be a level. Weight in a distant band can pull a mark far out, and the centre too.", "The shares of the highest filled and the lowest empty state are means over any states that are degenerate with them. Those within 0.3 eV can differ, since a flatter band nearby can outweigh that state.", "The rest of the states lies in shells that aren't named, such as most elements' outer s, or in no orbital, as between the atoms. Most metals' empty p shells aren't projected on, so their neighbours' counts and shares take in part of that weight.", "The remaining notes are on the crystal's structure and ground state.", "Without a U, the gap in r²SCAN+rVV10 of a compound with moments on an open d shell can be several times too narrow.", "r²SCAN+rVV10 can choose the wrong magnetic order, or give one to a crystal that really has none."], "caution": "The crystal's structure or ground state is in some doubt; see the notes after the results.", "structure": {"cell": {"a": 7.215, "b": 13.98, "c": 7.082, "beta": 115.58}, "sites": [["Cu", "2a", 0, 0, 0], ["C", "4e", 0.029, 0.1967, 0.8875], ["C", "4e", 0.3133, 0.2168, 0.4331], ["C", "4e", 0.3406, 0.1194, 0.0216], ["C", "4e", 0.4362, 0.2031, 0.0082], ["O", "4e", 0.1311, 0.5759, 0.3572], ["O", "4e", 0.2452, 0.0187, 0.6012], ["O", "4e", 0.2657, 0.6316, 0.0331], ["O", "4e", 0.2905, 0.522, 0.8277], ["N", "4e", 0.1096, 0.2207, 0.3693], ["N", "4e", 0.1374, 0.1168, 0.9636], ["N", "4e", 0.2673, 0.5457, 0.9871], ["H", "4e", 0.0398, 0.6273, 0.2642], ["H", "4e", 0.1351, 0.6927, 0.6608], ["H", "4e", 0.1746, 0.5387, 0.2629], ["H", "4e", 0.3762, 0.1475, 0.4242], ["H", "4e", 0.4249, 0.0538, 0.084], ["H", "4e", 0.4, 0.7053, 0.4432]], "relaxed_in": "r²SCAN+rVV10", "starting_structure": "a measured one from the Crystallography Open Database"}, "values": {"filled_shells": {"Cu 3d": {"electrons_per_atom": 9.2, "centre_eV": -1.93, "lower_mark_eV": -4.5, "upper_mark_eV": -0.3}, "C 2p": {"electrons_per_atom": 2.6, "centre_eV": -5.52, "lower_mark_eV": -9.5, "upper_mark_eV": -2.0}, "O 2p": {"electrons_per_atom": 4.6, "centre_eV": -3.53, "lower_mark_eV": -8.2, "upper_mark_eV": -0.6}, "N 2p": {"electrons_per_atom": 2.9, "centre_eV": -5.45, "lower_mark_eV": -9.3, "upper_mark_eV": -1.7}, "H 1s": {"electrons_per_atom": 0.6, "centre_eV": -6.51, "lower_mark_eV": -9.8, "upper_mark_eV": -3.4}}, "shares_within_0.3_eV_of_the_valence_band_top_percent": {"O 2p": 74, "Cu 3d": 17, "N 2p": 5, "C 2p": 1, "the rest": 3}, "shares_within_0.3_eV_of_the_conduction_band_bottom_percent": {"Cu 3d": 62, "O 2p": 15, "N 2p": 13, "H 1s": 1, "C 2p": 1, "the rest": 8}, "shares_of_the_highest_filled_state_percent": {"Cu 3d": 53, "O 2p": 30, "N 2p": 10, "C 2p": 1, "H 1s": 1, "the rest": 5}, "shares_of_the_lowest_empty_state_percent": {"Cu 3d": 62, "O 2p": 15, "N 2p": 13, "H 1s": 1, "C 2p": 1, "the rest": 8}}, "ground_state": {"method": "r²SCAN+rVV10", "program": "our DFT code", "energy_above_hull_meV_per_atom": 413, "magnetic_order": "antiferromagnetic", "kind_of_order_is_decided_in_this_method": false}, "notes_on_the_results": {"notes": ["The remaining notes are on the crystal's structure and ground state.", "Its volume ends 7% smaller than in the measured structure from which it began. The calculation leaves out thermal and zero-point expansion.", "The magnetic order is undecided, since the lowest states are too close to rank with confidence. The spins lie 7.1 Å or more apart and hardly couple, so they would be paramagnetic at all but the lowest temperatures.", "The gap depends on the order: in r²SCAN+rVV10 and on the same k-points, another state, with a net moment of 1.0 μB per formula unit, has a gap that is 0.06 eV narrower."]}, "run_times": {"this_property": ["Our DFT code, r²SCAN+rVV10 single point with density of states (70 atoms, 48 k-points, 324-point k-mesh for the density of states, spin-polarised): 13 min on 16 vCPUs (Intel Xeon)."]}}